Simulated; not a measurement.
{"formula": "Hf5MoRu4", "space_group": "P4/mmm", "property": "orbital make-up of the electronic states", "method": {"name": "r²SCAN, with Löwdin's projections of the states", "program": "our DFT code", "known_error": "In our tests on 61 crystals, our DFT code and VASP agreed within 0.05 eV on a centre and 1 point on a share nine times in ten, but another choice of orbitals often changes a share by 10 to 60% of itself, and typically moves a centre by 0.1 eV, or by 0.3 for an early metal's d and 0.7 for a metal's p."}, "notes": ["Our DFT code projects the states on free atoms' orbitals, made orthogonal by Löwdin's method, and our own script averages over energy, so counts and shares are approximate.", "A shell's centre is the mean energy of the middle 80% of its filled states, over all its element's atoms, and its marks are the means around their 10% and 90% points. Its count includes its share of the bonds, so a formally empty shell has one too.", "Energies are from the Fermi level, and states are counted down to −12 eV, or −17 for Hf 5d and Mo 4d. A shell may have gaps between its marks, so its centre is a mean and needn't be a level. Weight in a distant band can pull a mark far out, and the centre too.", "Densities of states are of both spins, and are converged to about 5%, except beside narrow peaks and in dips. Those at the Fermi level are averaged over about 0.1 eV, so beside a steep edge they take in its tail.", "The rest of the states lies in shells that aren't named, such as most elements' outer s, or in no orbital, as between the atoms. Most metals' empty p shells aren't projected on, so their neighbours' counts and shares take in part of that weight.", "These states are calculated without spin–orbit coupling, which would split Hf 5d."], "structure": {"cell": {"a": 3.236, "c": 16.343}, "sites": [["Hf", "1a", 0, 0, 0], ["Hf", "2g", 0, 0, 0.1986], ["Hf", "2g", 0, 0, 0.3968], ["Mo", "1d", 0.5, 0.5, 0.5], ["Ru", "2h", 0.5, 0.5, 0.0983], ["Ru", "2h", 0.5, 0.5, 0.2948]], "relaxed_in": "r²SCAN", "starting_structure": "a calculated one from the Alexandria database"}, "values": {"filled_shells": {"Hf 5d": {"electrons_per_atom": 2.9, "centre_eV": -2.58, "lower_mark_eV": -4.4, "upper_mark_eV": -0.7}, "Mo 4d": {"electrons_per_atom": 5.4, "centre_eV": -1.58, "lower_mark_eV": -3.5, "upper_mark_eV": -0.3}, "Ru 4d": {"electrons_per_atom": 7.4, "centre_eV": -2.61, "lower_mark_eV": -4.2, "upper_mark_eV": -1.3}}, "states_at_the_fermi_level_per_eV_per_atom": 0.42, "mean_states_per_eV_per_atom_in_ranges_from_the_fermi_level": {"−1.5 to 0 eV": 0.82, "−0.3 to 0 eV": 0.48, "0 to 0.3 eV": 0.42, "0 to 1.5 eV": 0.55}, "shares_at_the_fermi_level_percent": {"Mo 4d": 34, "Hf 5d": 30, "Ru 4d": 19, "the rest": 18}, "states_at_the_fermi_level_per_eV_per_atom_of_its_element": {"Hf 5d": 0.25, "Mo 4d": 1.4, "Ru 4d": 0.2}}, "ground_state": {"method": "r²SCAN", "program": "our DFT code", "energy_above_hull_meV_per_atom": 28, "magnetic_order": "none"}, "notes_on_the_results": {"notes": ["Within 1.5 eV of the Fermi level the density of states, per eV and atom and averaged over about 0.1 eV, is highest (1.37) at the lower end of that range. Within 1.5 eV of the Fermi level it is lowest (0.24) at +0.60 eV."]}, "run_times": {"this_property": ["Our DFT code, r²SCAN single point with density of states (10 atoms, 363 k-points, 1,600-point k-mesh for the density of states): 40 s on 16 vCPUs (Intel Xeon)."]}}